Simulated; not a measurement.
{"formula": "Sc2Zr2Co2In5", "space_group": "P2/m", "property": "electric field gradients and quadrupole couplings", "method": {"name": "r²SCAN", "program": "dft", "known_error": "In our tests on 74 crystals, none a known magnet or with a U, 83 quadrupole couplings lay typically 10% from the measured ones, but small ones can be far off, and in four salts with nearly degenerate d orbitals Fe's Mössbauer splittings were mostly 1.6 to 3 times too large."}, "notes": ["The gradients are for atoms at rest. Vzz is the tensor's principal value of largest size. A coupling is the size of eQVzz/h, for the isotope's tabulated quadrupole moment Q (Stone, IAEA, INDC(NDS)-0833, 2021). A site's number counts its element's sites in the structure's order.", "Spin–orbit coupling is left out, which can move the gradients at and beside In. In our tests it moved some heavy elements' by next to nothing, and Bi's in Bi₂Se₃ by over half.", "The gradients are those of the magnetic state, whose order, uneven filling of the orbitals or slight distortion can give a site a gradient or an asymmetry that the structure's symmetry forbids. Where it makes a site's atoms differ, the largest is given. An NQR line leaves out the hyperfine field of that order, which would split it.", "The remaining notes are on the crystal's structure and ground state.", "r²SCAN can give a metal moments that are too large, or that the real one lacks, and can choose the wrong order."], "caution": "Some of these results are doubtful; see the notes after them.", "structure": {"cell": {"a": 7.441, "b": 3.283, "c": 9.189, "beta": 94.77}, "sites": [["Sc", "2m", 0.3145, 0, 0.1571], ["Zr", "2m", 0.2967, 0, 0.561], ["Co", "2n", 0.4263, 0.5, 0.3673], ["In", "1b", 0, 0.5, 0], ["In", "2n", 0.0439, 0.5, 0.3326], ["In", "2n", 0.3444, 0.5, 0.8574]], "relaxed_in": "r²SCAN", "starting_structure": "a calculated one, made by putting other elements into a structure from the Materials Project or the Crystallography Open Database and relaxing it with the learned potential PET-OMat"}, "values": {"sites": {"Sc": {"Vzz_1e21_V_per_m2": 2.54, "asymmetry": 0.17, "isotope": "45Sc", "quadrupole_coupling_size_MHz": 13.5, "highest_NQR_line_MHz": 2.89}, "Zr": {"Vzz_1e21_V_per_m2": -4.8, "asymmetry": 0.82, "isotope": "91Zr", "quadrupole_coupling_size_MHz": 20.4, "highest_NQR_line_MHz": 5.57}, "Co": {"Vzz_1e21_V_per_m2": 6.74, "asymmetry": 0.69, "isotope": "59Co", "quadrupole_coupling_size_MHz": 68.4, "highest_NQR_line_MHz": 13.9}, "In1": {"Vzz_1e21_V_per_m2": -15.4, "asymmetry": 0.31, "Vzz_axis": "at 60° to its shortest bond (to In)", "isotope": "115In", "quadrupole_coupling_size_MHz": 287, "highest_NQR_line_MHz": 47.4}, "In2": {"Vzz_1e21_V_per_m2": -11.5, "asymmetry": 0.15, "Vzz_axis": "at 13° to its shortest bond (to Co)", "isotope": "115In", "quadrupole_coupling_size_MHz": 215, "highest_NQR_line_MHz": 35.8}, "In3": {"Vzz_1e21_V_per_m2": -11.9, "asymmetry": 0.37, "Vzz_axis": "at 13° to its shortest bond (to Co)", "isotope": "115In", "quadrupole_coupling_size_MHz": 223, "highest_NQR_line_MHz": 36.7}}}, "ground_state": {"method": "r²SCAN", "program": "dft", "energy_above_hull_meV_per_atom": 0, "magnetic_order": "antiferromagnetic"}, "notes_on_the_results": {"notes": ["By Löwdin's projections, In1's p orbital along the axis of Vzz holds 0.91 electrons, and the two across it 0.66 each on average; In2's p orbital along the axis of Vzz holds 0.92 electrons, and the two across it 0.72 each on average; In3's p orbital along the axis of Vzz holds 0.90 electrons, and the two across it 0.73 each on average. These counts move charge from anions to cations, so they compare only between sites with like neighbours, and to about 0.03 electron. In our tests such counts followed large changes of a gradient, but not always those of about 10%.", "At Sc, Zr and Co, a coarser mesh of k-points may change the gradient by up to a quarter, or by 0.04 × 10²¹ V/m² where it is small.", "Where the asymmetry is near 1, Vzz's sign and axis say little."]}, "run_times": {"this_property": ["r²SCAN single point with electric field gradients, 2 runs (22 atoms, spin-polarised): 2.8 min (462 k-points) and 4.1 min (200 k-points) on 16 vCPUs (AMD EPYC).", "r²SCAN single point (22 atoms, 200 k-points, spin-polarised): 3.4 min on 16 vCPUs (AMD EPYC).", "Together these used 2.7 vCPU-hours."]}}